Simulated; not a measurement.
{"step": "SiH2F2* → SiHF2* + H*", "face": "CoSi₂(111)", "about": "Part of a network of reactions for the thermal atomic layer deposition of CoSi2 on itself. The slab was cut from the crystal at rev-vdW-DF2's lattice (a = 5.349 Å), and is 10.7 Å thick, with its lowest 50% of atoms held and Si outermost. In rev-vdW-DF2 it had the lowest surface energy of 18 endings of 9 low-index faces that aren't polar, each in its smallest cell, at chemical potentials midway between those of the film's equilibria with its two neighbouring solids. In rev-vdW-DF2's tests of this slab with Cl, CO and an adatom, a finer k-mesh than the energies' moved an energy of adsorption by up to 0.02 eV (1.6%), a wider cell (where the site was the same) by 0.01 eV (1.2%), and more held layers by 0.09 eV (7.5%), where the percentages are of those energies' mean size.", "method": "Plane-wave PAW DFT in our DFT code. rev-vdW-DF2 made the structures and vibrations, from starts that learned potentials proposed, and r²SCAN+rVV10, optB88-vdW and RPBE are single points on those structures. optB88-vdW is close kin to rev-vdW-DF2, so their agreement shows little, and RPBE has no dispersion, so it binds large fragments too weakly. A star marks what is adsorbed. Each fragment is alone in its cell on a clean face, where a film that grows is crowded and rough. Energies are electronic, with no zero-point energy unless they say so. The slab is Co36Si72, with its lowest 54 atoms held, in a cell of 1.12 nm² by 30 Å, with a dipole correction. Its k-mesh is 2×2 shifted for structures and 3×3 shifted for energies, which are extrapolated from a Gaussian smearing of 0.2 eV. Each energy had a search for lower electronic states. rev-vdW-DF2's also tested for a magnet, and the other methods have spin only where it found one. Wavenumbers are with the slab held still, so by the reduced mass the stretch of a bond to one of its atoms is too low, by up to about half where that atom is much the lighter. Reactants and products are each at their lowest found, and apart, from runs that aren't among those timed here. For a metal complex that any cycle doses, a whole silane, H2, O2, O3 and N2O, that is only among the forms in which it lands from the gas. Free molecules and solids were relaxed in rev-vdW-DF2 too, in cells and meshes of their own, and each method has one cutoff for them and the slab. Atoms count as bonded within 1.22 times the sum of their covalent radii plus 0.1 Å, and hollows of different stacking aren't told apart.", "search": "The learned potential PET-MAD began 18 scans and 40 guesses with the bonds half made, and refined the lowest, which it also tried at 24 other places. Another learned potential climbed from 32 copies of the lowest tops. DFT tried 4 of the lowest paths, and a lower one may exist. Moves between sites and conformers are taken to be faster than the step. One calculator jumped between all these structures, which is the likely cause of any warning on its trajectory's energy.", "known_errors": ["Against 15 barriers of small molecules on Ru, Rh, Ir and NiAl, derived from measurements (three are those of functionals that match molecular beams, one of them RPBE), the mean absolute error was 0.41 eV (46% of the mean size) in rev-vdW-DF2, 0.50 (55%) in r²SCAN+rVV10, 0.35 (39%) in optB88-vdW and 0.16 (18%) in RPBE. On average rev-vdW-DF2 put the 7 from the gas 0.56 eV (77%) too low, the 5 splittings on the surface 0.29 eV (31%) too low and the 3 recombinations 0.28 eV (22%) too high. In rev-vdW-DF2, 29 differences between them of over 0.2 eV (0.87 on average) were 58% off, and 86% had the right sign. So rev-vdW-DF2 missed our pass mark (0.2 eV and 25%, with differences under 50% off and 85% right in sign). RPBE met it. Trends between faces are barely tested. No measured case had a halogen, a precursor or a large ligand, or was on Mo or a silicide.", "A random 162 steps were searched again on PET-MAD alone, about three times as hard and from another seed. In rev-vdW-DF2 its top was over 0.1 eV lower (about 14% of a typical barrier) in 24, and that much higher in 11. Only 10 of the lower ones were converged saddles that lead to the products, and those were at most 0.5 eV lower.", "As a test of the program alone, VASP made r²SCAN+rVV10 single points on the same structures for 1099 steps of smaller fragments without spin. Its barriers differed from our DFT code's by a mean 0.004 eV (0.6% of their mean size), and by at most 0.03."], "outcome": "The top is a saddle that was converged on DFT's forces, with a negative curvature along its mode. DFT relaxations from its two sides gave the structures before and after it. Those could stop at 0.05 eV/Å, so either may be a shelf and no true minimum. The saddle's mode hardly changes the reacting Si–H distance, so it's mainly another motion, such as a turn, a slide or an approach to the slab.", "top_above_the_reactants_eV": {"rev-vdW-DF2": 0.38, "r²SCAN+rVV10": 0.27, "optB88-vdW": 0.44, "RPBE": 0.49, "range": "0.22 eV, 56% of their mean size (0.17 eV without RPBE)"}, "top_above_the_free_molecule_eV": {"rev-vdW-DF2": 0.16, "r²SCAN+rVV10": 0.03, "optB88-vdW": 0.16, "RPBE": 0.58, "range": "0.55 eV, 237% of their mean size (0.13 eV without RPBE)", "signs": "too near zero to tell"}, "reaction_energy_eV": {"rev-vdW-DF2": -0.98, "r²SCAN+rVV10": -1.26, "optB88-vdW": -0.83, "RPBE": -0.74, "range": "0.52 eV, 55% of their mean size (0.43 eV without RPBE)", "signs": "agree"}, "rates": {"about": "By transition-state theory, at kT/h over the highest in free energy of the top and the two sides, with no tunnelling, diffusion or count of equivalent paths. Where two fragments meet, a constant is per site, and is to be multiplied by both coverages. The adsorbate's atoms vibrate harmonically on a rigid slab, with imaginary modes and those under 50 cm⁻¹ raised to that, which understates the entropy of what is loosely bound.", "°C": [200, 300, 400], "forward": {"rev-vdW-DF2_zero_point_change_to_the_top_eV": -0.03, "rev-vdW-DF2_prefactor_over_the_top_at_300_°C_per_s": "7.7e+11", "log10_rate_constant_per_s": {"rev-vdW-DF2": [8.2, 8.8, 9.3], "r²SCAN+rVV10": [9.4, 9.8, 10.1], "optB88-vdW": [7.6, 8.3, 8.9], "RPBE": [7.0, 7.8, 8.4], "range": [2.4, 2.0, 1.7], "range_without_RPBE": [1.8, 1.5, 1.2]}}, "backward": {"rev-vdW-DF2_zero_point_change_to_the_top_eV": 0.01, "rev-vdW-DF2_prefactor_over_the_top_at_300_°C_per_s": "2.4e+13", "log10_rate_constant_per_s": {"rev-vdW-DF2": [-1.2, 1.4, 3.2], "r²SCAN+rVV10": [-3.1, -0.2, 1.8], "optB88-vdW": [-0.3, 2.1, 3.8], "RPBE": [0.1, 2.4, 4.1], "range": [3.2, 2.6, 2.3], "range_without_RPBE": [2.8, 2.3, 2.0]}}, "from_the_gas": {"about": "Of an ideal gas that is trapped at every collision, and then either leaves or takes this step, on 15 sites a nm².", "collisions_per_site_and_s_at_10_Pa": [9800.0, 8900.0, 8200.0], "log10_chance_per_collision": {"rev-vdW-DF2": [-5.0, -4.6, -4.2], "r²SCAN+rVV10": [-3.7, -3.5, -3.3], "optB88-vdW": [-5.0, -4.6, -4.2], "RPBE": [-9.6, -8.3, -7.4], "range": [5.9, 4.8, 4.1], "range_without_RPBE": [1.3, 1.1, 0.9]}}}, "in_rev-vdW-DF2": {"apart": {"SiH2F2*": "no bond to the slab", "SiHF2*": "Si to 1 Co and 2 Si", "H*": "H to 1 Co and 1 Si"}, "along_the_path": {"before": {"eV_against_the_top_on_the_structures_mesh": -0.39, "parting_Si2–H4_Å": 1.48, "bonded": "no bond to the slab"}, "top": {"eV_against_the_top_on_the_structures_mesh": 0.0, "parting_Si2–H4_Å": 1.52, "bonded": "no bond to the slab"}, "after": {"eV_against_the_top_on_the_structures_mesh": -0.78, "parting_Si2–H4_Å": 2.07, "bonded": "Si to 1 Co and 2 Si; H to 1 Co and 1 Si"}}, "at_the_top": {"bonds_to_the_slab_Å": "none, and the nearest contact is 2.09 Å", "own_bonds_Å": {"F1–Si2": 1.59, "Si2–H3": 1.48, "Si2–H4": 1.52, "Si2–F5": 1.59}, "bader_charge_e": -0.02, "bader_charges_e": {"F1": -0.85, "Si2": 2.95, "H3": -0.64, "H4": -0.64, "F5": -0.84}, "work_function_eV": {"clean": 5.15, "with_it": 5.24}, "largest_move_of_a_slab_atom_Å": 0.12, "wavenumbers_cm-1": "73i 15 26 36 71 146 296 679 687 810 822 854 920 1811 2216", "structure_Å": "F1 0.00 0.00 3.55; Si2 -1.32 -0.50 2.82; H3 -1.27 -1.97 2.63; H4 -1.44 0.28 1.52; F5 -2.58 -0.12 3.71"}}, "notes": ["SiH2F2* is taken as it lands from the gas, with no full bond from its Si to the slab. A form with one may be much lower, and may be the one in which it lands on another face."], "run_times": ["a search for a fragment's poses with the learned potential PET-MAD (113 atoms): 422 s on 16 vCPUs (AMD EPYC).", "a search for a step's saddles with the learned potential PET-MAD (113 atoms): 1,960 s on 16 vCPUs (AMD EPYC).", "rev-vdW-DF2 search for a saddle and its ends in our DFT code, with the learned potential PET-MAD choosing the steps, 2 runs (113 atoms): 557 to 1,663 s each on 16 vCPUs (AMD EPYC).", "rev-vdW-DF2 relaxation of a slab in our DFT code (108 atoms): 32 s on 16 vCPUs (AMD EPYC).", "rev-vdW-DF2 single point on a slab in our DFT code, with a search for lower electronic states, 3 runs (108 to 113 atoms): 27 to 418 s each on 16 vCPUs (AMD EPYC).", "r²SCAN+rVV10 single point on a slab in our DFT code, with a search for lower electronic states, 2 runs (108 to 113 atoms): 159 to 160 s each on 16 vCPUs (AMD EPYC).", "optB88-vdW single point on a slab in our DFT code, with a search for lower electronic states, 2 runs (108 to 113 atoms): 43 to 47 s each on 16 vCPUs (AMD EPYC).", "RPBE single point on a slab in our DFT code, with a search for lower electronic states, 2 runs (108 to 113 atoms): 38 to 47 s each on 16 vCPUs (AMD EPYC).", "searches for saddles and their ends with a learned potential, and not DFT (113 atoms): 24 s on one shared H100.", "rev-vdW-DF2 force constants of an adsorbate by finite differences in our DFT code (113 atoms): 390 s on 16 vCPUs (AMD EPYC)."]}